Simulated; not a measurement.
{"formula": "SrCaTc2O8", "space_group": "I-4", "property": "Bader charges", "method": {"name": "r²SCAN, with Bader's analysis of the density", "program": "our DFT code", "known_error": "In our tests on over 100 crystals, our DFT code's and VASP's mean charges of an element differed by 0.01 e in the median, and by about 0.3 e at most, in perchlorates, where our DFT code's match a calculation with all the electrons."}, "notes": ["A Bader charge is not an oxidation state: in a salt it's usually smaller, and in an alloy it also counts how the atoms share the space.", "Our own script averages the atoms' charges, and gives any maximum of the density on a bond between two like atoms of a non-metal or metalloid to those atoms.", "The remaining notes are on the crystal's structure and ground state.", "r²SCAN can choose the wrong magnetic order, or give one to a crystal that really has none."], "caution": "The crystal's structure or ground state is in some doubt; see the notes after the results.", "values": {"mean_charges_e": {"Sr": 1.68, "Ca": 1.67, "Tc": 2.43, "O": -1.03}, "mean_basin_volumes_Å3": {"Sr": 15.8, "Ca": 12.0, "Tc": 10.8, "O": 14.5}}, "structure": {"cell": {"a": 5.313, "c": 11.731}, "sites": [["Sr", "2a", 0, 0, 0], ["Ca", "2c", 0, 0.5, 0.25], ["Tc", "2b", 0, 0, 0.5], ["Tc", "2d", 0, 0.5, 0.75], ["O", "8g", 0.1357, 0.2494, 0.4208], ["O", "8g", 0.153, 0.744, 0.8258]], "relaxed_in": "r²SCAN", "starting_structure": "a calculated one from the Alexandria database"}, "ground_state": {"method": "r²SCAN", "program": "our DFT code", "energy_above_hull_meV_per_atom": 8, "magnetic_order": "ferrimagnetic"}, "notes_on_the_results": {"notes": ["The remaining notes are on the crystal's structure and ground state.", "Its opposed Tc moments are equal, as in an antiferromagnet, and it counts as ferrimagnetic only because no symmetry relates their sites.", "Without a U, the gap in r²SCAN of a compound with moments on an open d shell can be several times too narrow."]}, "run_times": {"this_property": ["Our DFT code, r²SCAN single point with Bader charges (12 atoms, 600 k-points, spin-polarised): 42 s on 16 vCPUs (Intel Xeon)."]}}